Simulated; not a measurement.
{"defect": "Ga in place of As (an antisite)", "place": "1.1 Å into the GaAs from interface 1, the upper (110) face of GaAs under HfO₂", "stack": "HfO₂ on GaAs(110)", "series": ["Ga on the As site of GaAs in a stack of HfO₂ on GaAs(110), by its depth at interface 1, the upper (110) face of GaAs under HfO₂"], "model": "The clean cell has 217 atoms and is 11.3 × 12.0 Å in the plane. It repeats 16 Å of GaAs and 11 Å of amorphous HfO₂, with no vacuum. The cell is a periodic stack of 16 Å of GaAs(110), at its own r²SCAN lattice in the plane, and 11 Å of amorphous HfO₂, of about 9.7 g/cm³. The channel's two faces have 10 As–Hf, 10 Ga–O, 2 Ga–H and 2 As–H bonds. The film has just enough oxygen to close every shell. The learned potentials NEP89 and PET-MAD melted the film and cooled it over about 160 ps, with restraints that kept the faces' chosen bonds, the layers and a small dipole, and kept it from crystallising. It was chosen from several such quenches for a clean gap and a weak field in the channel, in r²SCAN. r²SCAN made and undid 12 defects in it, to let it settle, and relaxed its atoms and its period. A real interface has many local structures, and this is only one model. Its faces' As was allowed to bond to the film's metal but not to O, which sets a large dipole. One As atom there is threefold. In HSE06 the film's bands, and probably its defects' levels with them, lie 1.1 eV lower against the channel than on a cation-terminated (001) face, and the barrier for electrons is 1.0 eV in place of 2.1.", "method": "Plane-wave PAW DFT in our DFT code, with waves that fade out about a cutoff of 510 eV and end at 561, the one k-point (¼, ¼, ¼) and 0.01 eV of Gaussian smearing. The meta-GGA r²SCAN and the screened hybrid HSE06 each relaxed all the atoms, at a fixed lattice. The learned potential PET-MAD, which knows no charge, relaxed 48 starts near this site and proposed 14 forms. Rough neutral single points, and then the relaxed states' orbitals, suggested which charges could be stable with the Fermi level between about -1.6 and 2.1 eV on HSE06's scale below. No charge past ±4 was tried, nor past ±2 in a cell that differs from the clean one only by an O atom or an added H. r²SCAN relaxed the likeliest forms, and some that were built by rule, with the charge +4, +3, +2, +1, 0, −1 or −2. In each charge that it held, it also relaxed any new form among the lowest two that another learned potential found from those forms and 32 or more distortions. That search had two rounds, whose starts and forms are counted together, repeats included. The second had more and other distortions, and handed up to twice as many forms to r²SCAN. HSE06 relaxed the lowest of them and further starts, with the charge +2, +1, 0, −1 or −2. Each charge's lowest state was then solved again, in every functional, with a free spin and a search for lower electronic states. A charge counts only if it stays at the defect. Its periodic images are removed by this study's own solution of Komsa and Pasquarello's model, with a Gaussian charge and a fitted dipole between layers of calculated permittivity, lined up at the far atoms. As a check, HSE06 relaxed each state again in a cell of twice the area, without that search. A layer's band edges are calculated apart, in the same functional on a k-mesh, and lined up by the potential at its inner atoms. They are the bulk material's, and lack a thin layer's confinement, though a monolayer's are those of the lone sheet. A crystal's have r²SCAN's shift from spin–orbit coupling, which nothing else has, and a glass's lie in the tails of its bands. No energy has vibrations or temperature.", "known_errors": "Against 10 measured levels of dangling bonds at Si and SiC under SiO₂, HSE06 was 0.58 eV off on average (28% of the gap). That failed our check, as it did no better between like cases than predicting no change. On Si its +1/0 levels were on average 0.31 eV too low (28%), and its 0/−1 levels 0.13 eV too high (12%). On SiC those of a C adatom over a second-layer C, which may not be the measured centre, were 2.01 eV too high (62%). Against 46 measured levels of main-group defects in bulk crystals, placed in the middle of such stacks' channels, HSE06 gave a value for 43, and was 0.13 eV off on average (7% of the gap). That missed our marks, but beat predicting no change between like cases. Against 24 measured levels of transition metals placed likewise, HSE06 was 0.18 eV off on average (13% of the gap). That passed our check. Against 9 measured levels in insulators, which are less surely assigned, HSE06 gave a value for 7, and was 0.54 eV off on average (8% of the insulator's calculated gap), mostly too low. That missed our marks, but beat predicting no change between like cases. Against 36 measured valence offsets at insulators, HSE06 was 0.73 eV off on average (36% of their size), mostly too low. That missed our marks, but beat predicting no change between like cases. HSE06's isotropic hyperfine couplings were a median of 22% from 9 measured ones. That missed our marks, but beat predicting no change between like cases. This stack's HSE06 barrier for holes from GaAs into amorphous HfO₂, as a mean over its interfaces, is 0.92 eV (38%) over the median of 3 laboratories' measurements, which span 0.8 eV. This stack's HSE06 barrier for electrons from the valence edge of GaAs into amorphous HfO₂, as a mean over its interfaces, is 1.04 eV (32%) under one laboratory's measurement. A 4×4 k-mesh moved r²SCAN's formation energies of seven defects by up to 0.03 eV (about 1%) in a stack on Si that is 12 Å wide, and a Si vacancy's by 0.18 eV (about 5%) in one of 11 Å. The search for forms had one round unless the method says two, and it can miss a lower one, above all in a glass. After one round, a harder search put some charge over 0.1 eV lower in r²SCAN in 18 of 70 random defects, by 0.55 eV on average (19% of those formation energies) and up to 1.3. After two, a third round did so in 8 of 50 others, by 0.47 eV on average (23% of those formation energies) and up to 1.0. A state with fewer than two unpaired electrons had our DFT code's light search for lower electronic states, and its standard one lowered none of 180 such states. In 139 defects, VASP's r²SCAN levels on the same structures differed by 0.02 eV on average (0.8% of the first layer's HSE06 gap).", "notes": ["In HSE06's charge −1 and −2 the atoms that have moved or rebonded reach nearly or right across the cell, so that form may need its own periodic images. ", "At a level outside the gap of GaAs, one of the two charges would in time give its carrier to those bands. It stays at the defect here, since this thin cell's gap is wider or its own atoms hold it."], "conventions": "Edges, levels and orbitals count from each functional's own valence edge of GaAs, where that layer comes nearest to the defect. A formation energy has the Fermi level there, and exchanges atoms with α-Ga and grey As. A solid element has its r²SCAN structure, with rVV10 for As, a dense k-mesh, and no spin unless it's Cr, Mn, Fe, Co or Ni. A hybrid's energy for a metal is a doubtful zero, as the program often warned there of an unstable state, and its search lowered Co and Ni by 0.1 to 0.3 eV an atom. Atoms keep their numbers in the clean stack. The near atoms' places count from the defect's centre, with z across the layers. Each is at its periodic image nearest that, so a bond may cross the cell's edge. An IAO charge is an atom's charge in our DFT code's intrinsic atomic orbitals. A distortion includes any shift of whole layers against each other, which so small a cell can exaggerate.", "the_site_in_the_clean_stack_in_HSE06": {"atoms": [{"atom": "As87", "bonds_angstrom": ["Ga 2.447", "Ga 2.470", "Ga 2.495", "Hf 2.963"], "bond_angles_degrees": [66.2, 97.8, 106.5, 112.5, 125.8, 127.7], "iao_charge": -0.34}]}, "band_edges_eV": {"HSE06": {"GaAs": {"valence": 0.0, "conduction": 1.25}, "amorphous HfO₂": {"valence": -3.48, "conduction": 2.08}}, "HISS": {"GaAs": {"valence": 0.0, "conduction": 1.62}, "amorphous HfO₂": {"valence": -3.94, "conduction": 2.42}}, "TASK": {"GaAs": {"valence": 0.0, "conduction": 1.56}, "amorphous HfO₂": {"valence": -3.13, "conduction": 2.19}}, "r²SCAN": {"GaAs": {"valence": 0.0, "conduction": 0.85}, "amorphous HfO₂": {"valence": -2.93, "conduction": 1.51}}, "G₀W₀ from HSE06, in the bulk crystal, on HSE06's scale, with no like correction to the defect's levels": {"known_error": "G₀W₀'s edges aren't shown to be better than the hybrids'. It has no vertex terms or vibrations, its gap of Si is 1.41 eV, or 26% over the 1.12 measured at room temperature, and a start from r²SCAN made seven crystals' gaps 6 to 15% narrower.", "GaAs": {"valence": -0.58, "conduction": 0.91}}}, "lowest held charges as the Fermi level rises through the gap of GaAs": {"HSE06": ["0", "−1", "−2"], "HISS": ["0", "−1", "−2"], "TASK": ["0", "−1", "−2"]}, "charge_transition_levels": [{"charges": "+2/+1", "eV": {"HSE06": -0.29, "HISS": -0.16, "TASK": -0.52, "r²SCAN": -0.59}, "against GaAs": {"under the valence edge": ["HSE06", "HISS", "TASK", "r²SCAN"]}, "in_HSE06": {"both_charges_can_be_the_lowest": true, "mass_weighted_distortion_angstrom_root_u": 5.8, "note": "The two charges differ in their bonds, so the distortion and any relaxation energy include that rebonding, which may have a barrier.", "from the edges of GaAs, eV": {"over_valence": -0.29, "under_conduction": 1.54}, "from the edges of amorphous HfO₂, eV": {"over_valence": 3.19, "under_conduction": 2.37}, "at the fixed atoms of charge +2": {"vertical_level_eV": 0.46, "relaxation_energy_eV": 0.75}, "eV in a cell of twice the area": -0.27}}, {"charges": "+1/0", "eV": {"HSE06": -0.21, "HISS": -0.12, "TASK": -0.39, "r²SCAN": -0.36}, "against GaAs": {"under the valence edge": ["HSE06", "HISS", "TASK", "r²SCAN"]}, "in_HSE06": {"both_charges_can_be_the_lowest": true, "mass_weighted_distortion_angstrom_root_u": 3.3, "from the edges of GaAs, eV": {"over_valence": -0.21, "under_conduction": 1.45}, "from the edges of amorphous HfO₂, eV": {"over_valence": 3.27, "under_conduction": 2.28}, "at the fixed atoms of charge +1": {"vertical_level_eV": 0.21, "relaxation_energy_eV": 0.42}, "eV in a cell of twice the area": -0.25}}, {"charges": "0/−1", "eV": {"HSE06": 0.99, "HISS": 1.19, "TASK": 1.0, "r²SCAN": 0.69}, "against GaAs": {"in the gap": ["HSE06", "HISS", "TASK", "r²SCAN"]}, "in_HSE06": {"both_charges_can_be_the_lowest": true, "mass_weighted_distortion_angstrom_root_u": 18.4, "note": "The two charges differ in their bonds, so the distortion and any relaxation energy include that rebonding, which may have a barrier.", "from the edges of GaAs, eV": {"over_valence": 0.99, "under_conduction": 0.26}, "from the edges of amorphous HfO₂, eV": {"over_valence": 4.47, "under_conduction": 1.09}, "at the fixed atoms of charge 0": {"vertical_level_eV": 1.59, "relaxation_energy_eV": 0.6}, "at the fixed atoms of charge −1": {"vertical_level_eV": 0.38, "relaxation_energy_eV": 0.61}}}, {"charges": "−1/−2", "eV": {"HSE06": 1.04, "HISS": 1.31, "TASK": 1.04, "r²SCAN": 0.8}, "against GaAs": {"in the gap": ["HSE06", "HISS", "TASK", "r²SCAN"]}, "in_HSE06": {"both_charges_can_be_the_lowest": true, "mass_weighted_distortion_angstrom_root_u": 5.9, "from the edges of GaAs, eV": {"over_valence": 1.04, "under_conduction": 0.21}, "from the edges of amorphous HfO₂, eV": {"over_valence": 4.52, "under_conduction": 1.03}, "at the fixed atoms of charge −1": {"vertical_level_eV": 1.61, "relaxation_energy_eV": 0.57}, "at the fixed atoms of charge −2": {"vertical_level_eV": 0.38, "relaxation_energy_eV": 0.66}}}], "U = E(q+1) + E(q−1) − 2E(q), in eV, by q": {"+1": {"HSE06": 0.08, "HISS": 0.05, "TASK": 0.13, "r²SCAN": 0.23}, "0": {"HSE06": 1.19, "HISS": 1.3, "TASK": 1.38, "r²SCAN": 1.05}, "−1": {"HSE06": 0.05, "HISS": 0.12, "TASK": 0.04, "r²SCAN": 0.11}}, "charge_states": [{"charge": "+2", "formation_energy_eV": {"HSE06": 2.15, "HISS": 2.05, "r²SCAN": 2.55}, "in_HSE06": {"net_spin_moment_mu_B": 0, "atoms": [{"atom": "Ga218", "bonds_angstrom": {"Ga76": 2.436, "Ga91": 2.441}, "bond_angles_degrees": [136.5], "iao_charge": 0.21}], "new_bonds_angstrom": {"Ga76–Ga218": 2.44, "Ga91–Ga218": 2.44}, "largest_move_of_a_host_atom_angstrom": {"within 5 Å": 0.66, "beyond": 0.15}, "localised_orbitals": [{"eV": 0.4, "spin": "both", "filling": 0.0, "share_on_the_near_atoms": 0.75, "largest_shares": {"Ga218": 0.34, "Ga94": 0.08, "Hf154": 0.07, "As89": 0.05}}, {"eV": 1.16, "spin": "both", "filling": 0.0, "share_on_the_near_atoms": 0.67, "largest_shares": {"Ga218": 0.38, "Ga94": 0.06}}], "included_correction_for_periodic_images_eV": 0.27, "near_atoms_angstrom": {"Ga218": [-0.23, 0.43, -0.21], "Ga91": [1.32, 2.24, 0.3], "Ga76": [-1.85, -0.07, -1.96], "Ga94": [1.35, -2.71, -0.43], "O175": [-1.37, -0.9, 2.92], "Hf154": [-0.06, -2.34, 2.4], "O102": [1.88, -2.51, 1.31], "O135": [1.39, -0.95, 3.12], "O100": [2.6, 2.06, 1.66], "As83": [2.47, 2.11, -1.9], "O145": [0.62, 1.64, 3.49], "As62": [-0.32, 0.03, -3.91], "As79": [2.72, -1.92, -2.15], "As89": [-0.56, -3.94, 0.14], "As86": [-0.3, 4.1, 0.4], "Hf182": [2.46, 0.74, 3.31], "As73": [-3.29, -1.99, -1.74]}}, "change of HSE06's formation energy in a cell of twice the area, eV": 0.0, "higher_forms_without_the_electronic_search": {"HSE06": [{"eV_higher": 0.17, "net_spin_moment_mu_B": 0, "new_bonds_angstrom": {"Ga91–Ga218": 2.47, "Ga94–Ga218": 2.59, "O135–Ga218": 2.26}}], "r²SCAN": [{"eV_higher": 0.15, "net_spin_moment_mu_B": 0, "new_bonds_angstrom": {"Ga91–Ga218": 2.46, "Ga94–Ga218": 2.57, "O135–Ga218": 2.21}}]}}, {"charge": "+1", "formation_energy_eV": {"HSE06": 1.86, "HISS": 1.88, "r²SCAN": 1.96}, "in_HSE06": {"net_spin_moment_mu_B": 1, "atoms": [{"atom": "Ga218", "bonds_angstrom": {"Ga91": 2.447, "Ga76": 2.452, "Ga94": 2.714}, "bond_angles_degrees": [101.9, 121.2, 123.9], "iao_charge": -0.01}], "new_bonds_angstrom": {"Ga76–Ga218": 2.45, "Ga91–Ga218": 2.45, "Ga94–Ga218": 2.71}, "largest_move_of_a_host_atom_angstrom": {"within 5 Å": 0.3, "beyond": 0.13}, "hirshfeld_spins": {"Ga218": 0.24, "Ga94": 0.12, "As89": 0.09, "Hf154": 0.07}, "hyperfine_couplings_MHz": [{"atom": "Ga218", "isotope": "Ga-69", "isotropic": -104.1, "principal_values": [-189.8, -177.7, 55.2]}, {"atom": "As89", "isotope": "As-75", "isotropic": 25.5, "principal_values": [-8.1, -6.3, 90.7]}, {"atom": "Ga76", "isotope": "Ga-69", "isotropic": 40.8, "principal_values": [24.3, 26.5, 71.6]}, {"atom": "Ga94", "isotope": "Ga-69", "isotropic": -21.2, "principal_values": [-61.7, -60.2, 58.4]}], "localised_orbitals": [{"eV": 0.11, "spin": "down", "filling": 0.0, "share_on_the_near_atoms": 0.78, "largest_shares": {"Ga218": 0.23, "Ga94": 0.12, "As89": 0.08, "Ga76": 0.05}}, {"eV": 1.25, "spin": "up", "filling": 0.0, "share_on_the_near_atoms": 0.74, "largest_shares": {"Ga218": 0.36, "Ga94": 0.06, "Hf154": 0.06}}, {"eV": 1.39, "spin": "down", "filling": 0.0, "share_on_the_near_atoms": 0.7, "largest_shares": {"Ga218": 0.35, "Ga94": 0.05, "Hf154": 0.05}}], "included_correction_for_periodic_images_eV": 0.07, "near_atoms_angstrom": {"Ga218": [-0.02, 0.09, -0.12], "Ga91": [1.22, 2.16, 0.3], "Ga76": [-1.74, -0.02, -1.86], "Ga94": [1.14, -2.35, -0.33], "Hf154": [-0.06, -2.33, 2.36], "O175": [-1.37, -0.89, 2.92], "O135": [1.41, -0.94, 3.08], "O102": [1.94, -2.64, 1.32], "O100": [2.57, 2.07, 1.67], "As83": [2.45, 2.11, -1.88], "As79": [2.67, -1.92, -2.09], "As62": [-0.33, 0.04, -3.9], "O145": [0.62, 1.64, 3.51], "As89": [-0.52, -4.01, 0.15], "As86": [-0.3, 4.1, 0.41], "As73": [-3.24, -1.94, -1.72], "Hf182": [2.46, 0.75, 3.29]}}, "change of HSE06's formation energy in a cell of twice the area, eV": 0.02}, {"charge": "0", "formation_energy_eV": {"HSE06": 1.66, "HISS": 1.77, "r²SCAN": 1.6}, "in_HSE06": {"net_spin_moment_mu_B": 0, "atoms": [{"atom": "Ga218", "bonds_angstrom": {"Ga91": 2.417, "Ga76": 2.438, "Ga94": 2.512, "Hf154": 3.287}, "bond_angles_degrees": [56.2, 103.9, 113.9, 120.4, 122.5, 126.3], "iao_charge": -0.11}], "new_bonds_angstrom": {"Ga76–Ga218": 2.44, "Ga91–Ga218": 2.42, "Ga94–Ga218": 2.51, "Hf154–Ga218": 3.29}, "largest_move_of_a_host_atom_angstrom": {"within 5 Å": 0.27, "beyond": 0.15}, "localised_orbitals": [{"eV": 1.55, "spin": "both", "filling": 0.0, "share_on_the_near_atoms": 0.7, "largest_shares": {"Ga218": 0.33, "Ga94": 0.06, "Hf154": 0.06, "As79": 0.06}}], "included_correction_for_periodic_images_eV": 0.0, "near_atoms_angstrom": {"Ga218": [0.0, 0.0, 0.0], "Ga91": [1.14, 2.11, 0.31], "Ga76": [-1.69, 0.04, -1.75], "Ga94": [1.08, -2.25, -0.26], "Hf154": [-0.06, -2.33, 2.32], "O175": [-1.36, -0.89, 2.91], "O135": [1.43, -0.95, 3.05], "O102": [1.99, -2.73, 1.33], "O100": [2.55, 2.07, 1.66], "As83": [2.44, 2.09, -1.86], "As79": [2.64, -1.95, -2.05], "As62": [-0.34, 0.03, -3.86], "O145": [0.64, 1.63, 3.53], "As89": [-0.48, -4.06, 0.16], "As73": [-3.2, -1.92, -1.72], "As86": [-0.31, 4.09, 0.42], "Hf182": [2.47, 0.74, 3.27]}}, "change of HSE06's formation energy in a cell of twice the area, eV": -0.02, "higher_forms_without_the_electronic_search": {"HSE06": [{"eV_higher": 0.07, "net_spin_moment_mu_B": 0, "new_bonds_angstrom": {"Ga76–Ga218": 2.45, "Ga91–Ga218": 2.42, "Ga94–Ga218": 2.5, "O100–Hf199": 2.45, "Hf117–O204": 2.3, "Hf128–O166": 2.48, "O137–Hf216": 2.18, "O145–Hf207": 2.4, "O150–Hf216": 2.26, "Hf154–Ga218": 3.32}, "broken_bonds_angstrom": {"Hf128–O156": 3.04, "Hf128–O171": 3.02, "O150–Hf199": 3.29, "O204–Hf216": 3.13}}], "r²SCAN": [{"eV_higher": 0.05, "net_spin_moment_mu_B": 0, "new_bonds_angstrom": {"Ga76–Ga218": 2.44, "Ga91–Ga218": 2.41, "Ga94–Ga218": 2.48, "O100–Hf199": 2.45, "Hf117–O204": 2.3, "Hf128–O166": 2.48, "O137–Hf216": 2.19, "O145–Hf207": 2.4, "O150–Hf216": 2.27, "Hf154–Ga218": 3.32}, "broken_bonds_angstrom": {"Hf128–O156": 3.04, "Hf128–O171": 3.02, "O150–Hf199": 3.3, "O204–Hf216": 3.11}}]}}, {"charge": "−1", "formation_energy_eV": {"HSE06": 2.64, "HISS": 2.96, "r²SCAN": 2.29}, "in_HSE06": {"net_spin_moment_mu_B": 1, "atoms": [{"atom": "Ga218", "bonds_angstrom": {"Ga91": 2.41, "Ga76": 2.442, "Ga94": 2.485, "Hf154": 3.015}, "bond_angles_degrees": [62.4, 96.0, 101.4, 119.8, 129.8, 134.0], "iao_charge": -0.43}, {"atom": "Ga91", "bonds_angstrom": {"Ga218": 2.41, "As86": 2.451, "As83": 2.524}, "bond_angles_degrees": [111.6, 111.8, 124.0], "iao_charge": 0.14, "iao_charge_in_the_clean_stack": 0.33}, {"atom": "O100", "bonds_angstrom": {"Hf179": 2.085, "Hf182": 2.092, "Hf199": 2.271}, "bond_angles_degrees": [102.9, 104.0, 104.4], "iao_charge": -0.76, "iao_charge_in_the_clean_stack": -0.76}, {"atom": "Hf128", "bonds_angstrom": {"O210": 2.013, "O121": 2.033, "O134": 2.081, "O129": 2.09, "O122": 2.135, "O166": 2.452}, "iao_charge": 1.55, "iao_charge_in_the_clean_stack": 1.56}, {"atom": "O156", "bonds_angstrom": {"Hf208": 2.126, "Hf169": 2.155, "Hf213": 2.166}, "bond_angles_degrees": [100.1, 126.1, 133.8], "iao_charge": -0.81, "iao_charge_in_the_clean_stack": -0.84}, {"atom": "O171", "bonds_angstrom": {"Hf172": 2.06, "Hf131": 2.08, "Hf182": 2.154}, "bond_angles_degrees": [100.4, 108.1, 151.1], "iao_charge": -0.77, "iao_charge_in_the_clean_stack": -0.83}, {"atom": "O150", "bonds_angstrom": {"Hf195": 2.188, "Hf191": 2.198, "Hf216": 2.242, "Hf202": 2.286}, "bond_angles_degrees": [91.0, 93.7, 94.2, 110.7, 118.9, 142.6], "iao_charge": -0.81, "iao_charge_in_the_clean_stack": -0.83}, {"atom": "Hf199", "bonds_angstrom": {"O151": 2.032, "O183": 2.071, "O114": 2.107, "O145": 2.117, "O159": 2.179, "O100": 2.271, "As86": 3.27}, "iao_charge": 1.57, "iao_charge_in_the_clean_stack": 1.53}], "new_bonds_angstrom": {"Ga76–Ga218": 2.44, "Ga91–Ga218": 2.41, "Ga94–Ga218": 2.48, "O100–Hf199": 2.27, "Hf117–O204": 2.29, "Hf128–O166": 2.45, "O137–Hf216": 2.19, "O145–Hf207": 2.33, "O150–Hf216": 2.24, "Hf154–Ga218": 3.01, "Hf202–O206": 2.81}, "broken_bonds_angstrom": {"Ga91–O100": 2.51, "Hf128–O156": 3.04, "Hf128–O171": 3.02, "O150–Hf199": 3.36, "O204–Hf216": 3.16}, "largest_move_of_a_host_atom_angstrom": {"within 5 Å": 0.85, "beyond": 0.72}, "hirshfeld_spins": {"Ga218": 0.4, "Ga94": 0.11, "Hf154": 0.07, "As79": 0.07}, "hyperfine_couplings_MHz": [{"atom": "Ga218", "isotope": "Ga-69", "isotropic": 383.7, "principal_values": [272.0, 277.6, 601.5]}, {"atom": "Ga94", "isotope": "Ga-69", "isotropic": 324.4, "principal_values": [293.8, 298.3, 381.2]}, {"atom": "As79", "isotope": "As-75", "isotropic": 102.1, "principal_values": [78.6, 81.2, 146.3]}, {"atom": "Ga76", "isotope": "Ga-69", "isotropic": -84.8, "principal_values": [-89.6, -86.5, -78.4]}], "localised_orbitals": [{"eV": 0.45, "spin": "up", "filling": 1.0, "share_on_the_near_atoms": 0.81, "largest_shares": {"Ga218": 0.37, "Ga94": 0.11, "As79": 0.07, "O175": 0.06}}, {"eV": 1.6, "spin": "down", "filling": 0.0, "share_on_the_near_atoms": 0.71, "largest_shares": {"Ga218": 0.29, "Ga94": 0.1, "As79": 0.05, "O175": 0.04}}], "included_correction_for_periodic_images_eV": -0.03, "near_atoms_angstrom": {"Ga218": [-0.21, -0.18, 0.28], "Ga91": [0.81, 1.99, 0.07], "Ga76": [-1.65, 0.02, -1.68], "Ga94": [1.09, -2.22, -0.28], "Hf154": [-0.08, -2.36, 2.36], "O135": [1.43, -0.95, 3.01], "O175": [-1.42, -1.08, 3.16], "O102": [1.91, -2.83, 1.36], "As83": [2.44, 2.07, -1.86], "As62": [-0.34, 0.01, -3.84], "O100": [2.05, 2.42, 2.21], "As79": [2.68, -2.01, -2.05], "As89": [-0.46, -4.06, 0.13], "As73": [-3.2, -1.93, -1.72], "As86": [-0.4, 4.11, 0.31], "O183": [-1.41, 2.5, 3.06], "Hf182": [2.5, 0.71, 3.32], "O145": [0.63, 1.43, 4.04], "Hf172": [2.88, -2.49, 3.0], "Hf199": [0.4, 3.43, 3.41], "O171": [4.03, -0.79, 3.13], "Hf169": [-3.23, -2.09, 3.74], "Hf179": [3.72, 3.63, 2.5], "O151": [2.05, 4.62, 3.35], "O121": [2.72, -2.25, 5.07], "O159": [-0.99, 5.1, 3.41], "Hf131": [-5.45, 0.14, 3.32], "O114": [0.58, 3.34, 5.5], "Hf191": [-0.85, -5.04, 4.2], "O122": [4.57, -3.5, 3.59], "Hf216": [1.52, -3.72, 5.85], "O134": [-5.14, -1.34, 4.74], "O156": [-4.24, -3.92, 4.26], "Hf128": [4.69, -2.56, 5.5], "O150": [1.0, -5.78, 5.14], "Hf202": [3.17, 5.68, 4.68], "Hf208": [-5.47, -5.08, 2.97], "O129": [4.5, -0.84, 6.68], "O166": [3.37, -4.61, 5.74], "Hf195": [0.85, 4.86, 6.83], "Hf213": [-4.29, -5.15, 6.04], "O210": [-5.51, -3.64, 6.75]}}, "higher_forms_without_the_electronic_search": {"HSE06": [{"eV_higher": 0.18, "net_spin_moment_mu_B": 1, "new_bonds_angstrom": {"Ga76–Ga218": 2.41, "Ga91–Ga218": 2.42, "Ga94–Ga218": 2.48, "Hf154–Ga218": 2.99}}], "r²SCAN": [{"eV_higher": 0.18, "net_spin_moment_mu_B": 1, "new_bonds_angstrom": {"Ga76–Ga218": 2.41, "Ga91–Ga218": 2.41, "Ga94–Ga218": 2.47, "Hf154–Ga218": 3.0}}, {"eV_higher": 1.34, "net_spin_moment_mu_B": 1, "new_bonds_angstrom": {"Ga76–Ga218": 2.38, "Ga91–Ga218": 2.37, "Ga94–Hf172": 2.81, "O100–Hf199": 2.39, "O102–Ga218": 1.8, "H103–Hf179": 2.25, "Hf117–O204": 2.29, "Hf128–O166": 2.5, "O137–Hf216": 2.17, "O145–Hf207": 2.43, "O150–Hf216": 2.27}, "broken_bonds_angstrom": {"O102–Hf172": 3.82, "Hf128–O156": 2.96, "O150–Hf199": 3.35, "O204–Hf216": 3.18}}]}}, {"charge": "−2", "formation_energy_eV": {"HSE06": 3.68, "HISS": 4.26, "r²SCAN": 3.08}, "in_HSE06": {"net_spin_moment_mu_B": 0, "atoms": [{"atom": "Ga218", "bonds_angstrom": {"Ga91": 2.419, "Ga76": 2.468, "Ga94": 2.544, "Hf154": 2.879}, "bond_angles_degrees": [63.4, 87.6, 89.1, 101.6, 129.1, 137.0], "iao_charge": -0.64}, {"atom": "Ga91", "bonds_angstrom": {"Ga218": 2.419, "As86": 2.495, "As83": 2.534}, "bond_angles_degrees": [109.4, 117.7, 126.0], "iao_charge": 0.13, "iao_charge_in_the_clean_stack": 0.33}, {"atom": "O100", "bonds_angstrom": {"Hf179": 2.065, "Hf182": 2.08, "Hf199": 2.245}, "bond_angles_degrees": [103.9, 105.5, 105.7], "iao_charge": -0.76, "iao_charge_in_the_clean_stack": -0.76}, {"atom": "Hf128", "bonds_angstrom": {"O210": 2.02, "O121": 2.025, "O134": 2.078, "O129": 2.104, "O122": 2.132, "O166": 2.429}, "iao_charge": 1.55, "iao_charge_in_the_clean_stack": 1.56}, {"atom": "O156", "bonds_angstrom": {"Hf208": 2.127, "Hf169": 2.14, "Hf213": 2.146}, "bond_angles_degrees": [101.0, 126.0, 132.9], "iao_charge": -0.81, "iao_charge_in_the_clean_stack": -0.84}, {"atom": "O171", "bonds_angstrom": {"Hf172": 2.066, "Hf131": 2.075, "Hf182": 2.156}, "bond_angles_degrees": [99.9, 108.4, 151.3], "iao_charge": -0.78, "iao_charge_in_the_clean_stack": -0.83}, {"atom": "O150", "bonds_angstrom": {"Hf195": 2.167, "Hf191": 2.223, "Hf216": 2.233, "Hf202": 2.292}, "bond_angles_degrees": [90.6, 94.0, 94.5, 111.4, 119.0, 141.9], "iao_charge": -0.81, "iao_charge_in_the_clean_stack": -0.83}, {"atom": "Hf199", "bonds_angstrom": {"O151": 2.04, "O183": 2.055, "O114": 2.118, "O145": 2.123, "O159": 2.189, "O100": 2.245, "As86": 3.261}, "iao_charge": 1.57, "iao_charge_in_the_clean_stack": 1.53}], "new_bonds_angstrom": {"Ga76–Ga218": 2.47, "Ga91–Ga218": 2.42, "Ga94–Ga218": 2.54, "O100–Hf199": 2.24, "Hf117–O204": 2.29, "Hf128–O166": 2.43, "O137–Hf216": 2.18, "O145–Hf207": 2.29, "O150–Hf216": 2.23, "Hf154–Ga218": 2.88, "Hf202–O206": 2.76}, "broken_bonds_angstrom": {"Ga91–O100": 2.65, "Hf128–O156": 3.02, "Hf128–O171": 3.03, "O150–Hf199": 3.37, "O204–Hf216": 3.19}, "largest_move_of_a_host_atom_angstrom": {"within 5 Å": 0.87, "beyond": 0.71}, "localised_orbitals": [{"eV": 0.44, "spin": "both", "filling": 1.0, "share_on_the_near_atoms": 0.72, "largest_shares": {"Ga218": 0.31, "Ga94": 0.15, "As79": 0.06}}], "included_correction_for_periodic_images_eV": 0.03, "near_atoms_angstrom": {"Ga218": [-0.5, -0.07, 0.63], "Ga91": [0.74, 1.91, 0.01], "Ga94": [1.0, -1.92, -0.25], "Ga76": [-1.6, 0.04, -1.58], "Hf154": [-0.11, -2.35, 2.35], "O135": [1.43, -0.95, 3.04], "O102": [1.87, -2.76, 1.34], "As83": [2.44, 2.07, -1.86], "As62": [-0.35, 0.02, -3.8], "As79": [2.65, -1.98, -2.01], "O100": [2.06, 2.42, 2.24], "O175": [-1.36, -1.24, 3.48], "As89": [-0.41, -3.96, 0.08], "As73": [-3.18, -1.9, -1.72], "As86": [-0.38, 4.12, 0.3], "Hf182": [2.51, 0.7, 3.32], "O183": [-1.41, 2.54, 3.07], "O145": [0.63, 1.43, 4.05], "Hf172": [2.85, -2.5, 2.98], "Hf199": [0.41, 3.43, 3.39], "O171": [4.04, -0.81, 3.1], "Hf169": [-3.23, -2.13, 3.79], "Hf179": [3.73, 3.61, 2.5], "O151": [2.06, 4.63, 3.34], "O121": [2.72, -2.26, 5.07], "O159": [-0.98, 5.12, 3.39], "Hf131": [-5.45, 0.11, 3.3], "O114": [0.58, 3.34, 5.5], "Hf191": [-0.85, -5.04, 4.18], "O122": [4.54, -3.53, 3.58], "Hf216": [1.51, -3.72, 5.83], "O134": [-5.16, -1.35, 4.73], "O156": [-4.26, -3.95, 4.28], "Hf128": [4.68, -2.58, 5.48], "O150": [1.01, -5.78, 5.14], "Hf202": [3.18, 5.68, 4.67], "Hf208": [-5.48, -5.08, 2.96], "O129": [4.49, -0.86, 6.68], "O166": [3.37, -4.61, 5.75], "Hf195": [0.85, 4.87, 6.81], "Hf213": [-4.3, -5.17, 6.04], "O210": [-5.51, -3.66, 6.75]}}, "higher_forms_without_the_electronic_search": {"r²SCAN": [{"eV_higher": 0.12, "net_spin_moment_mu_B": 0, "new_bonds_angstrom": {"Ga76–Ga218": 2.42, "As86–Hf162": 3.03, "Ga91–Ga218": 2.41, "Ga94–Ga218": 2.5, "O97–Hf160": 2.05, "O100–Hf199": 2.23, "Hf117–O204": 2.29, "Hf128–O166": 2.49, "O137–Hf216": 2.22, "O145–Hf207": 2.15, "O150–Hf216": 2.22, "Hf154–Ga218": 3.0, "O157–Hf213": 2.38, "Hf160–Ga218": 2.83, "Hf174–O185": 2.17, "Hf202–O206": 2.11}, "broken_bonds_angstrom": {"Ga91–O100": 2.5, "Hf128–O156": 3.14, "Hf128–O171": 3.04, "O133–Hf160": 4.15, "O145–Hf160": 3.36, "O150–Hf199": 3.31, "O150–Hf202": 3.01, "Hf160–O185": 3.47, "O204–Hf216": 3.23}}, {"eV_higher": 0.45, "net_spin_moment_mu_B": 0, "new_bonds_angstrom": {"Ga76–Ga218": 2.43, "Ga91–Ga218": 2.43, "Ga94–Ga218": 2.53, "Hf154–Ga218": 2.85}}, {"eV_higher": 0.5, "net_spin_moment_mu_B": 0, "new_bonds_angstrom": {"Ga76–Ga218": 2.4, "Ga91–Ga218": 2.43, "Ga94–Ga218": 2.5, "O97–Hf160": 2.18, "H101–Hf131": 2.43, "Hf154–Ga218": 2.96, "Hf160–Ga218": 2.9}, "broken_bonds_angstrom": {"O133–Hf160": 3.86, "Hf160–O185": 3.03, "O173–Hf182": 3.29}}, {"eV_higher": 0.97, "net_spin_moment_mu_B": 0, "new_bonds_angstrom": {"Ga76–Ga218": 2.44, "Ga91–Ga218": 2.48, "Ga94–Ga218": 2.52, "O100–Hf199": 2.25, "Hf117–O204": 2.29, "Hf128–O166": 2.58, "O137–Hf216": 2.19, "O145–Hf207": 2.33, "O150–Hf216": 2.25, "Hf154–Ga218": 3.07, "Hf202–O206": 2.82}, "broken_bonds_angstrom": {"As89–Ga94": 4.43, "Ga91–O100": 2.58, "Hf128–O156": 2.99, "O150–Hf199": 3.37, "O204–Hf216": 3.16}}]}}], "to_add_to_HSE06's_formation_energies_eV": {"with Ga from GaAs that is in equilibrium with the element As": 0.93, "with As from GaAs that is in equilibrium with the element Ga": -0.93}, "charges_tried_and_not_held": {"r²SCAN": {"+4": "a hole lay in the stack's own filled states, wholly or in part", "+3": "a hole lay in the stack's own filled states, wholly or in part"}}, "agreement_of_the_functionals": {"formation_energies_of_one_sign": "5 of 5"}, "run_times": ["r²SCAN relaxation in our DFT code, 13 runs (217 atoms): 143 to 909 s each on 16 vCPUs (AMD EPYC, AMD EPYC 9755, Intel Xeon).", "search of the defect's forms with the learned potential PET-MAD, 2 runs (217 atoms): 125 to 350 s each on 16 vCPUs (AMD EPYC, Intel Xeon).", "r²SCAN single point with a search for lower states in our DFT code, 6 runs (217 atoms): 200 to 1,044 s each on 32 vCPUs (AMD EPYC, Intel Xeon).", "r²SCAN rough single points on the proposed forms in our DFT code, 4 runs (217 atoms): 187 to 523 s each on 16 vCPUs (AMD EPYC 9755, Intel Xeon).", "r²SCAN relaxation in our DFT code, 12 runs (217 atoms): 281 to 1,743 s each on 32 vCPUs (AMD EPYC, Intel Xeon).", "relaxations with a learned potential, and not DFT, 10 runs (217 atoms): 4 to 13 s each on one shared H100.", "r²SCAN relaxation in our DFT code, 26 runs (217 atoms): 14 to 42 s each on one H100.", "r²SCAN single point with a search for lower states in our DFT code, 2 runs (217 atoms): 19 s each on one H100.", "HSE06 relaxation in our DFT code (217 atoms): 416 s on 32 vCPUs (AMD EPYC).", "HSE06 single point with a search for lower states in our DFT code, 12 runs (217 atoms): 63 to 98 s each on one H100.", "HSE06 relaxation in our DFT code, 14 runs (217 to 434 atoms): 20 to 178 s each on one H100.", "HISS single point with a search for lower states in our DFT code, 5 runs (217 atoms): 80 to 112 s each on one H100.", "HISS single point with a search for lower states in our DFT code (217 atoms): 97 s on one H200.", "TASK single point with a search for lower states in our DFT code, 5 runs (217 atoms): 19 to 37 s each on one H100.", "TASK single point with a search for lower states in our DFT code (217 atoms): 24 s on one H200.", "HSE06 relaxation in our DFT code (434 atoms): 2,775 s on 60 vCPUs (AMD EPYC)."]}